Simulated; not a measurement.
{"formula": "K4CrO4", "space_group": "P-1", "property": "effective masses", "method": {"name": "r²SCAN+U without spin–orbit coupling or phonons, as the bare bands' conductivity masses, averaged over each edge's carriers at 300 K", "program": "The DFT code and BoltzTraP2 26.3.1"}, "notes": ["A carrier's mass is the harmonic mean over directions.", "The distance to the next band is the least at one k-point, among the states within 0.1 eV of the edge.", "A density-of-states mass is that of one band with both spins which would hold as many carriers.", "The moments are held in their order, which a real crystal may have lost at 300 K. Another order, even of nearly the same energy, can halve or double a heavy mass.", "Values are capped at 50 mₑ. A heavier mass is only rough, and the interpolation's noise can make it far too light.", "These masses can depend strongly on the U, and with the same U two codes differed by a quarter in one of our tests. Real carriers in such a crystal may hop as small polarons, which are left out.", "Coordinates of k are in the reciprocal axes of the conventional cell.", "The remaining notes are on the crystal's structure and ground state.", "In our tests on oxides, the gap in r²SCAN with a U missed measured ones by 0.5 eV on average, and was about as often too wide as too narrow.", "r²SCAN+U can choose the wrong magnetic order, or give one to a crystal that really has none."], "caution": "Some of these results are doubtful; see the notes after them.", "structure": {"cell": {"a": 6.324, "b": 6.435, "c": 9.236, "alpha": 72.75, "beta": 80.39, "gamma": 67}, "sites": [["K", "2i", 0.2189, 0.4629, 0.1249], ["K", "2i", 0.2449, 0.9247, 0.3472], ["K", "2i", 0.2512, 0.2719, 0.5397], ["K", "2i", 0.2789, 0.0038, 0.9418], ["Cr", "2i", 0.2649, 0.6562, 0.747], ["O", "2i", 0.0459, 0.7898, 0.8772], ["O", "2i", 0.1061, 0.6736, 0.5989], ["O", "2i", 0.4341, 0.3628, 0.8378], ["O", "2i", 0.4418, 0.8292, 0.6864]], "relaxed_in": "r²SCAN+U (U = 1 eV on Cr)", "starting_structure": "a calculated one from the Materials Project"}, "values": {"electron_mass_mₑ": 1.1, "electron_masses_by_direction_mₑ": {"at 8° from [10−1]": 0.74, "at 14° from b": 1.0, "at 20° from [101]": 1.9}, "electron_density_of_states_mass_mₑ": 0.76, "effective_density_of_conduction_states_at_300_K_per_cm3": 1.7e+19, "conduction_bottom_at": "Γ", "distance_to_the_next_conduction_band_of_its_spin_eV": 0.51, "distance_to_the_conduction_bottom_of_the_other_spin_eV": 0.05, "hole_mass_mₑ": 12, "hole_masses_by_direction_mₑ": {"at 12° from b": 6.4, "at 20° from the normal to the bc plane": 15, "at 13° from the normal to the ab plane": "over 50"}, "hole_density_of_states_mass_mₑ": 8.4, "effective_density_of_valence_states_at_300_K_per_cm3": 6.1e+20, "valence_top_at": "zone-boundary point k = (0.5, 0.5, 0.5)", "distance_to_the_next_valence_band_of_its_spin_eV": 0.0, "distance_to_the_valence_top_of_the_other_spin_eV": 2.08}, "ground_state": {"method": "r²SCAN+U", "program": "dft", "energy_above_hull_meV_per_atom": 0, "magnetic_order": "ferromagnetic", "kind_of_order_is_decided_in_this_method": false}, "notes_on_the_results": {"notes": ["Holes, whose edge lies at the zone-boundary point k = (0.5, 0.5, 0.5): 6.43 mₑ at 12° from b, 15.2 at 20° from the normal to the bc plane and 50 at 13° from the normal to the ab plane, with a harmonic mean of 12.4. Their density-of-states mass, that of one band with both spins which would hold as many carriers as all their valleys do, is 8.37 mₑ. At the edge's own wavevector, the next band of its spin lies 0.03 eV lower. Among the states within 0.1 eV of the edge, that vertical distance falls to zero. The other spin's edge lies about 2.08 eV lower.", "The gap of these bands, 1.69 eV, is well under HSE06's, 3.02, but HSE06 can overstate the gaps of such compounds, so either may be the nearer.", "The remaining notes are on the crystal's structure and ground state.", "The magnetic order is undecided, since the lowest states are too close to rank with confidence."], "on_the_method": {"known_error": "We have no test on magnets or on bands as narrow as its holes', whose masses depend strongly on the functional and the U, and whose real carriers often hop as small polarons."}}, "run_times": {"this_property": ["r²SCAN+U single point with band energies, 6 runs (18 atoms, 140 k-points, spin-polarised): from 41 s (bands at 1 k-point) to 2.3 min (bands at 263 k-points) on 16 vCPUs (Intel Xeon), summing to 9.1 min.", "BoltzTraP2, band interpolation and Boltzmann transport (18 atoms, 7 bands, 605 irreducible k-points): 6 s on 4 vCPUs (AMD EPYC).", "Together these used 2.4 vCPU-hours."]}}